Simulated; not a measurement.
{"formula": "La2GaGe", "space_group": "Amm2", "property": "magnetic ground state among collinear orders", "method": {"name": "r²SCAN", "program": "dft", "known_error": "On metals with no moment on V to Ni or in an f shell in our tests, it told rightly whether a magnet has a net moment or is an antiferromagnet in 4 of 7, gave moments to 7 of 18 that have no magnetic order, and made weak magnets' moments several times too large. Its competing phases and elements may have used any of our builds. Put on one zero, their energies agreed within 0.13 meV per atom in nine of ten, but about one magnetic run in fifty ended in another state."}, "notes": ["The moments are spins alone, and a site's is that within a sphere whose radius is about 0.4 of its atom's shortest bond.", "A label such as La1 counts that element's sites, in the structure's order.", "The polarisation is averaged over about 0.1 eV.", "r²SCAN can give a metal moments that are too large, or that the real one lacks, and can choose the wrong order."], "caution": "Some of these results are doubtful; see the notes after them.", "structure": {"cell": {"a": 4.193, "b": 4.58, "c": 11.493}, "sites": [["La", "2a", 0, 0, 0], ["La", "2b", 0.5, 0, 0.2822], ["Ga", "2a", 0, 0, 0.7107], ["Ge", "2b", 0.5, 0, 0.5706]], "relaxed_in": "r²SCAN", "starting_structure": "a calculated one from the Open Quantum Materials Database"}, "values": {"magnetic_order": "ferromagnetic", "kind_of_order_is_decided_in_this_method": false, "net_moment_μB_per_formula_unit": 1.03, "magnetisation_T": 0.11, "site_moments_μB": {"La1": 0.18, "La2": 0.18}, "spin_polarisation_at_fermi_level_percent": 49, "list_of_orders": [{"order": "parallel spins", "energy_meV_per_magnetic_atom": 0}, {"order": "spins opposed in all of the La1–La2 pairs at 3.86 Å (0.2 μB on only half of the La)", "energy_meV_per_magnetic_atom": 6.1}, {"order": "no moments", "energy_meV_per_magnetic_atom": 39}]}, "ground_state": {"method": "r²SCAN", "program": "dft", "energy_above_hull_meV_per_atom": 25}, "notes_on_the_results": {"notes": ["By their coarse meshes of k-points, the list's energies can be several meV off.", "The magnetic order is undecided, since a rougher run with opposed spins, which are slight within the atomic spheres, ended near or below parallel spins and wasn't followed up. The values are for the lowest of the other states.", "No state is clearly lower than this one, of those found from 11 collinear starts. The list's distances and energies, per La, are from rougher runs with fewer k-points, on the structure relaxed from parallel spins. With the two compared states relaxed and with the full k-points, the best other state lies 4.7 meV per La higher. One rougher run, whose opposed spins are slight within the atomic spheres, ended 2.2 meV per La above parallel spins, and isn't counted among the other states. So parallel spins may lead by less or not at all."]}}